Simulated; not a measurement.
{"formula": "TlInPaCl6", "space_group": "P-31c", "property": "Bader charges", "method": {"name": "r²SCAN+rVV10, with Bader's analysis of the density", "program": "our DFT code", "known_error": "In our tests on over 100 crystals, our DFT code's and VASP's mean charges of an element differed by 0.01 e in the median, and by about 0.3 e at most, in perchlorates, where our DFT code's match a calculation with all the electrons."}, "notes": ["A Bader charge is not an oxidation state: in a salt it's usually smaller, and in an alloy it also counts how the atoms share the space.", "Our own script averages the atoms' charges, and gives any maximum of the density on a bond between two like atoms of a non-metal or metalloid to those atoms.", "The values leave out spin–orbit coupling.", "The remaining notes are on the crystal's structure and ground state.", "Few compounds of Pa have been made, so a missing competing phase is likelier than usual.", "A partly filled 5f shell has several states in r²SCAN, and a calculation can end in one that is up to 0.1 eV per atom above the lowest, with another gap and another ranking of the magnetic orders.", "r²SCAN puts the filled 5f levels of protactinium too high and the empty ones too low, so the real gap may be much wider than r²SCAN's, as it was by 1.5 to 2 eV in our tests of three dioxides.", "With spin–orbit coupling a gap in r²SCAN+rVV10 is usually too narrow, so it needn't be nearer the real one than the gap without.", "r²SCAN+rVV10 can choose the wrong magnetic order, or give one to a crystal that really has none."], "caution": "The crystal's structure or ground state is in some doubt; see the notes after the results.", "structure": {"cell": {"a": 7.775, "c": 11.642}, "sites": [["Tl", "2b", 0, 0, 0], ["In", "2c", "1/3", "2/3", 0.25], ["Pa", "2d", "2/3", "1/3", 0.25], ["Cl", "12i", 0.0477, 0.3852, 0.6234]], "relaxed_in": "r²SCAN+rVV10", "starting_structure": "a calculated one from the Alexandria database"}, "values": {"mean_charges_e": {"Tl": 0.8, "In": 0.83, "Pa": 2.48, "Cl": -0.68}, "mean_basin_volumes_Å3": {"Tl": 33.3, "In": 32.5, "Pa": 19.7, "Cl": 34.9}}, "ground_state": {"method": "r²SCAN+rVV10", "program": "our DFT code", "energy_above_hull_meV_per_atom": 36, "magnetic_order": "ferromagnetic", "kind_of_order_is_decided_in_this_method": false}, "notes_on_the_results": {"notes": ["The basins leave out 3% of the cell, where the density is under 0.001 electrons per bohr³.", "The remaining notes are on the crystal's structure and ground state.", "The ground state's moments on protactinium are the spins alone, without the orbital moments that spin–orbit coupling brings. The real moments on protactinium, and their order, may be quite different, or they may vanish.", "The magnetic order is undecided, since the lowest states are too close to rank with confidence. The spins lie 7.4 Å or more apart and hardly couple, so they would be paramagnetic at all but the lowest temperatures."]}, "run_times": {"this_property": ["Our DFT code, r²SCAN+rVV10 single point with Bader charges (18 atoms, 81 k-points, spin-polarised): 48 s on 16 vCPUs (Intel Xeon)."]}}